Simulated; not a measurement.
{"formula": "C3H12F3N", "space_group": "Pnma", "property": "Bader charges", "method": {"name": "r²SCAN+rVV10, with Bader's analysis of the density", "program": "our DFT code", "known_error": "In our tests on over 100 crystals, our DFT code's and VASP's mean charges of an element differed by 0.01 e in the median, and by about 0.3 e at most, in perchlorates, where our DFT code's match a calculation with all the electrons."}, "notes": ["Sites are numbered by element in the order of the structure's list, and are given only where an element's atoms differ by 0.05 e or more.", "A Bader charge is not an oxidation state: in a salt it's usually smaller, and in an alloy it also counts how the atoms share the space.", "Our own script averages the atoms' charges, and gives any maximum of the density on a bond between two like atoms of a non-metal or metalloid to those atoms.", "The remaining notes are on the crystal's structure and ground state.", "In a crystal of molecules, the gap in r²SCAN+rVV10 was typically 35 to 45% narrower than by G₀W₀ in our tests."], "structure": {"cell": {"a": 10.406, "b": 9.217, "c": 6.206}, "sites": [["C", "4c", 0.0778, 0.25, 0.0377], ["C", "8d", 0.0673, 0.6176, 0.7197], ["H", "4c", 0.0047, 0.25, 0.912], ["H", "4c", 0.0827, 0.25, 0.3703], ["H", "8d", -0.0062, 0.023, 0.2596], ["H", "8d", 0.1088, 0.6193, 0.5588], ["H", "8d", 0.1433, 0.6183, 0.8399], ["H", "8d", 0.1369, 0.1529, 0.0261], ["H", "8d", 0.2487, 0.6382, 0.163], ["N", "4c", 0.0124, 0.25, 0.2507], ["F", "4c", 0.1812, 0.25, 0.5745], ["F", "8d", 0.1928, 0.5641, 0.2309]], "relaxed_in": "r²SCAN+rVV10", "starting_structure": "a calculated one from the Materials Project"}, "values": {"mean_charges_e": {"C": 0.24, "H": 0.23, "N": -1.11, "F": -0.8}, "charges_of_unlike_sites_e": {"H1": 0.07, "H2": 0.53, "H3": 0.09, "H4": 0.09, "H5": 0.08, "H6": 0.09, "H7": 0.74}, "mean_basin_volumes_Å3": {"C": 9.5, "H": 4.8, "N": 9.1, "F": 17.8}}, "ground_state": {"method": "r²SCAN+rVV10", "program": "our DFT code", "energy_above_hull_meV_per_atom": 80, "magnetic_order": "none"}, "run_times": {"this_property": ["Our DFT code, r²SCAN+rVV10 single point with Bader charges (76 atoms, 60 k-points): 22 s on 16 vCPUs (AMD EPYC)."]}}